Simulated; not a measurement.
{"step": "Al(CH3CH(CH2)CH3)(Cp)* → Al(CH3CH(CH2)CH3)* + (Cp)*", "abbreviations": {"CH3CH(CH2)CH3": "isobutyl, C4H9", "Cp": "cyclopentadienyl, C5H5"}, "face": "Al₃Ti(110)", "about": "Part of a network of reactions for the thermal atomic layer deposition of Al3Ti on itself. The slab was cut from the crystal at rev-vdW-DF2's lattice (a = 3.833, c = 8.610 Å), and is 8.1 Å thick, with its lowest 57% of atoms held and Al outermost. In rev-vdW-DF2 it had the lowest surface energy of 23 endings of 9 low-index faces that aren't polar, each in its smallest cell, at chemical potentials midway between those of the film's equilibria with its two neighbouring solids. In rev-vdW-DF2's tests of this slab with Cl, CO and an adatom, a finer k-mesh than the energies' moved an energy of adsorption by up to 0.03 eV (1.9%), a wider cell (where the site was the same) by 0.007 eV (0.5%), and more held layers by 0.07 eV (4.5%), where the percentages are of those energies' mean size.", "method": "Plane-wave PAW DFT in our DFT code. rev-vdW-DF2 made the structures and vibrations, from starts that learned potentials proposed, and r²SCAN+rVV10, optB88-vdW and RPBE are single points on those structures. optB88-vdW is close kin to rev-vdW-DF2, so their agreement shows little, and RPBE has no dispersion, so it binds large fragments too weakly. A star marks what is adsorbed. Each fragment is alone in its cell on a clean face, where a film that grows is crowded and rough. Energies are electronic, with no zero-point energy unless they say so. The slab is Al88Ti24, with its lowest 64 atoms held, in a cell of 1.87 nm² by 27.5 Å, with a dipole correction. Its k-mesh is 2×2 shifted for structures and 2×2 shifted for energies, which are extrapolated from a Gaussian smearing of 0.2 eV. Each energy had a search for lower electronic states. rev-vdW-DF2's also tested for a magnet, and the other methods have spin only where it found one. Wavenumbers are with the slab held still, so by the reduced mass the stretch of a bond to one of its atoms is too low, by up to about half where that atom is much the lighter. Reactants and products are each at their lowest found, and apart, from runs that aren't among those timed here. Atoms count as bonded within 1.22 times the sum of their covalent radii plus 0.1 Å, and hollows of different stacking aren't told apart.", "search": "The learned potential PET-MAD began 32 scans, and refined the lowest, which it also tried at 24 other places. Another learned potential climbed from 32 copies of the lowest tops. DFT tried 3 of the lowest paths, and a lower one may exist. Moves between sites and conformers are taken to be faster than the step. One calculator jumped between all these structures, which is the likely cause of any warning on its trajectory's energy.", "known_errors": ["Against 15 barriers of small molecules on Ru, Rh, Ir and NiAl, derived from measurements (three are those of functionals that match molecular beams, one of them RPBE), the mean absolute error was 0.41 eV (46% of the mean size) in rev-vdW-DF2, 0.50 (55%) in r²SCAN+rVV10, 0.35 (39%) in optB88-vdW and 0.16 (18%) in RPBE. On average rev-vdW-DF2 put the 7 from the gas 0.56 eV (77%) too low, the 5 splittings on the surface 0.29 eV (31%) too low and the 3 recombinations 0.28 eV (22%) too high. In rev-vdW-DF2, 29 differences between them of over 0.2 eV (0.87 on average) were 58% off, and 86% had the right sign. So rev-vdW-DF2 missed our pass mark (0.2 eV and 25%, with differences under 50% off and 85% right in sign). RPBE met it. Trends between faces are barely tested. No measured case had a halogen, a precursor or a large ligand, or was on Mo or a silicide.", "In all 26 whole reactions that were checked against tabulated enthalpies (of metal halides, carbonyls and RuO₄), all four methods put the way from the gaseous precursor to the film too far uphill, by a mean 1.6 to 1.9 eV a molecule (47% to 57% of the mean size). Their spread doesn't show this error, and how it's shared among the steps is unknown.", "A random 162 steps were searched again on PET-MAD alone, about three times as hard and from another seed. In rev-vdW-DF2 its top was over 0.1 eV lower (about 14% of a typical barrier) in 24, and that much higher in 11. Only 10 of the lower ones were converged saddles that lead to the products, and those were at most 0.5 eV lower.", "As a test of the program alone, VASP made r²SCAN+rVV10 single points on the same structures for 1099 steps of smaller fragments without spin. Its barriers differed from our DFT code's by a mean 0.004 eV (0.6% of their mean size), and by at most 0.03."], "outcome": "The top is a saddle that was converged on DFT's forces, with a negative curvature along its mode. DFT relaxations from its two sides gave the structures before and after it. Those could stop at 0.05 eV/Å, so either may be a shelf and no true minimum.", "top_above_the_reactants_eV": {"rev-vdW-DF2": 0.22, "r²SCAN+rVV10": 0.24, "optB88-vdW": 0.21, "RPBE": 0.2, "range": "0.04 eV, 18% of their mean size (0.03 eV without RPBE)"}, "reaction_energy_eV": {"rev-vdW-DF2": -0.04, "r²SCAN+rVV10": -0.04, "optB88-vdW": -0.05, "RPBE": -0.27, "range": "0.23 eV, of values near zero (0.01 eV without RPBE)", "signs": "agree"}, "rates": {"about": "By transition-state theory, at kT/h over the highest in free energy of the top and the two sides, with no tunnelling, diffusion or count of equivalent paths. Where two fragments meet, a constant is per site, and is to be multiplied by both coverages. The adsorbate's atoms vibrate harmonically on a rigid slab, with imaginary modes and those under 50 cm⁻¹ raised to that, which understates the entropy of what is loosely bound.", "°C": [200, 300, 400], "forward": {"rev-vdW-DF2_zero_point_change_to_the_top_eV": 0.0, "rev-vdW-DF2_prefactor_over_the_top_at_300_°C_per_s": "2.8e+12", "log10_rate_constant_per_s": {"rev-vdW-DF2": [10.1, 10.5, 10.8], "r²SCAN+rVV10": [9.8, 10.3, 10.6], "optB88-vdW": [10.2, 10.6, 10.9], "RPBE": [10.3, 10.7, 11.0], "range": [0.5, 0.4, 0.4], "range_without_RPBE": [0.4, 0.3, 0.3]}}, "backward": {"rev-vdW-DF2_zero_point_change_to_the_top_eV": 0.01, "rev-vdW-DF2_prefactor_over_the_top_at_300_°C_per_s": "3.8e+11", "log10_rate_constant_per_s": {"rev-vdW-DF2": [8.7, 9.2, 9.5], "r²SCAN+rVV10": [8.4, 9.0, 9.4], "optB88-vdW": [8.7, 9.2, 9.5], "RPBE": [6.5, 7.4, 8.0], "range": [2.2, 1.8, 1.5], "range_without_RPBE": [0.3, 0.2, 0.1]}}}, "in_rev-vdW-DF2": {"apart": {"Al(CH3CH(CH2)CH3)(Cp)*": "Al to 3 Al and 1 Ti; C to 1 Al", "Al(CH3CH(CH2)CH3)*": "Al to 4 Al and 1 Ti", "(Cp)*": "C to 1 Al (×2)"}, "along_the_path": {"before": {"eV_against_the_top_on_the_structures_mesh": -0.14, "parting_Al1–C19_Å": 2.5, "bonded": "Al to 2 Al and 1 Ti; C to 1 Al"}, "top": {"eV_against_the_top_on_the_structures_mesh": 0.0, "parting_Al1–C19_Å": 2.8, "bonded": "Al to 3 Al and 1 Ti; C to 1 Al"}, "after": {"eV_against_the_top_on_the_structures_mesh": -0.01, "parting_Al1–C19_Å": 3.0, "bonded": "Al to 5 Al and 1 Ti; C to 1 Al"}}, "at_the_top": {"bonds_to_the_slab_Å": {"Al1–Al(s)": [2.64, 2.68, 2.71], "Al1–Ti(s)": [3.1], "C15–Al(s)": [2.23]}, "own_bonds_Å": {"Al1–C2": 2.02, "C2–C5": 1.54, "C5–C7": 1.53, "C5–C11": 1.53, "C15–C17": 1.44, "C17–C19": 1.41, "C19–C21": 1.43, "C15–C23": 1.43, "C21–C23": 1.4}, "bader_charge_e": -0.64, "bader_charges_e": {"Al1": 0.77, "C2": -0.65, "C5": 0.07, "C7": 0.01, "C11": 0.02, "C15": -0.39, "C17": -0.15, "C19": -0.15, "C21": -0.11, "C23": -0.08}, "work_function_eV": {"clean": 4.31, "with_it": 4.17}, "d_band_centre_of_the_bonded_atoms_when_clean_eV": 1.23, "largest_move_of_a_slab_atom_Å": 0.22, "wavenumbers_cm-1": "37 48 53 63 83 88 103 128 138 165 174 186 210 236 248 289 341 373 413 574 579 590 642 715 739 752 801 813 820 843 861 890 926 938 984 996 1007 1046 1051 1057 1108 1141 1150 1183 1240 1300 1311 1331 1342 1354 1362 1392 1403 1425 1431 1435 1444 1449 2862 2894 2898 2921 2939 2955 2984 2987 2989 3090 3110 3118 3128 3143", "structure_Å": "Al1 0.00 0.00 1.26; C2 0.49 -1.13 2.87; H3 -0.21 -1.98 2.83; H4 0.20 -0.56 3.77; C5 1.92 -1.65 3.03; H6 2.28 -2.02 2.05; C7 2.89 -0.56 3.50; H8 2.93 0.29 2.79; H9 2.59 -0.17 4.48; H10 3.92 -0.95 3.59; C11 1.96 -2.85 4.00; H12 1.32 -3.66 3.63; H13 1.60 -2.56 5.00; H14 2.98 -3.24 4.10; C15 -0.89 4.03 2.31; H16 -1.12 5.09 2.28; C17 0.44 3.50 2.46; H18 1.36 4.07 2.34; C19 0.32 2.19 2.97; H20 1.16 1.57 3.29; C21 -1.06 1.89 3.12; H22 -1.48 0.96 3.53; C23 -1.80 3.01 2.74; H24 -2.89 3.10 2.77; Ti(s) -1.54 1.17 -1.16; Al(s) 0.55 -0.56 -1.31; Al(s) 0.92 2.19 0.10; Al(s) -1.94 -1.40 -0.01; Al(s) -1.33 3.75 0.14"}}, "notes": ["Whatever has over nine atoms other than H is in a wider cell than the rest. Each energy is taken against its own cell's clean slab."], "doubts": ["Some of these results are doubtful; see the notes after them."], "notes_on_the_results": {"doubts": ["On a rigid slab the saddle has no imaginary mode, so its lowest one is left out of the rates."]}, "run_times": ["a search for a fragment's poses with the learned potential PET-MAD (136 atoms): 1,527 s on 16 vCPUs (Intel Xeon).", "a search for a step's saddles with the learned potential PET-MAD (136 atoms): 2,681 s on 16 vCPUs (AMD EPYC).", "rev-vdW-DF2 search for a saddle and its ends in our DFT code, with the learned potential PET-MAD choosing the steps, 2 runs (136 atoms): 1,013 to 2,992 s each on 16 vCPUs (AMD EPYC, Intel Xeon).", "rev-vdW-DF2 relaxation of a slab in our DFT code (112 atoms): 39 s on 16 vCPUs (AMD EPYC).", "rev-vdW-DF2 single point on a slab in our DFT code, with a search for lower electronic states, 3 runs (112 to 136 atoms): 21 to 337 s each on 16 vCPUs (AMD EPYC, Intel Xeon).", "r²SCAN+rVV10 single point on a slab in our DFT code, with a search for lower electronic states, 2 runs (112 to 136 atoms): 121 to 266 s each on 16 vCPUs (AMD EPYC, Intel Xeon).", "optB88-vdW single point on a slab in our DFT code, with a search for lower electronic states, 2 runs (112 to 136 atoms): 41 to 125 s each on 16 vCPUs (AMD EPYC, Intel Xeon).", "RPBE single point on a slab in our DFT code, with a search for lower electronic states, 2 runs (112 to 136 atoms): 27 to 39 s each on 16 vCPUs (AMD EPYC, Intel Xeon).", "searches for saddles and their ends with a learned potential, and not DFT (136 atoms): 39 s on one shared H100.", "rev-vdW-DF2 force constants of an adsorbate by finite differences in our DFT code, 4 runs (136 atoms): 734 to 2,379 s each on 16 vCPUs (AMD EPYC, Intel Xeon)."]}